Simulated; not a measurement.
{"formula": "Ba2Sr2Sb2O", "space_group": "I4/mmm", "property": "relaxed structure and formation energy", "method": {"name": "r²SCAN+rVV10", "program": "dft", "known_error": "On compounds with a large volume per atom in our tests, it missed measured formation enthalpies by 0.06 eV per atom and volumes by 1.7% on average. Its competing phases and elements may have used one too. Put on one zero, their energies agreed within 0.13 meV per atom in nine of ten, but about one magnetic run in fifty ended in another state."}, "notes": ["A learned potential took the relaxation's first steps, and DFT finished it. No distortion of lower symmetry was looked for, except any that an order of spins or orbitals brings, so the crystal may be unstable against one.", "The values with spin–orbit coupling rest on a further run, with no atom moved. All the others leave it out.", "The hull is built from a list of measured and predicted phases of these elements, in the same method. Most of those were relaxed by a learned potential and then loosely by DFT, which in a few left the potential's cell as it was.", "Our list of phases has no other structure of this formula, so none was compared.", "Without spin–orbit coupling, a narrow gap in r²SCAN+rVV10 of a compound of Sb, Te, Hg or Tl can be too wide as well as too narrow.", "With spin–orbit coupling a gap in r²SCAN+rVV10 is usually too narrow, so it needn't be nearer the real one than the gap without."], "structure": {"cell": {"a": 5.058, "c": 17.891}, "sites": [["Ba", "4e", 0, 0, 0.1674], ["Sr", "4c", 0, 0.5, 0], ["Sb", "4e", 0, 0, 0.3676], ["O", "2a", 0, 0, 0]], "relaxed_in": "r²SCAN+rVV10", "before_relaxation": {"source": "a calculated one, made by putting other elements into a structure from the Materials Project or the Crystallography Open Database and relaxing it with the learned potential PET-OMat", "space_group": "I4/mmm", "cell": {"a": 5.108, "c": 18.09}, "sites": [["Ba", "4e", 0, 0, 0.1682], ["Sr", "4c", 0, 0.5, 0], ["Sb", "4e", 0, 0, 0.3672], ["O", "2a", 0, 0, 0]]}}, "values": {"formation_energy_eV_per_atom": -1.883, "energy_above_hull_meV_per_atom": 0, "cohesive_energy_eV_per_atom": 4.28, "band_gap_eV": 0.82, "gap_is_direct": true, "least_direct_gap_eV": 0.82, "density_g_per_cm3": 5.15, "volume_Å3_per_atom": 32.69, "magnetic_order": "none", "formation_energy_with_spin_orbit_eV_per_atom": -1.884, "band_gap_with_spin_orbit_eV": 0.62, "least_direct_gap_with_spin_orbit_eV": 0.62, "dimensions_of_bonding": 3, "is_polar": false, "nearest_neighbours_Å": {"Sr–O": 2.53, "Ba–O": 3.0, "Sr–Sb": 3.47}, "neighbours": {"Ba": "1 O at 3.00 Å and 5 Sb (1 at 3.58 and 4 at 3.63 Å)", "Sr": "2 O at 2.53 Å (180° apart) and 4 Sb at 3.47 Å", "Sb": "4 Sr at 3.47 Å and 5 Ba (1 at 3.58 and 4 at 3.63 Å)", "O": "4 Sr at 2.53 Å and 2 Ba at 3.00 Å [OSr₄Ba₂ octahedron]"}, "shortest_distances_of_other_pairs_Å": {"Sr–Sr": 3.58, "Ba–Sr": 3.92}, "lowest_mixture_of_other_formulas": [{"formula": "Sr4Sb2O", "space_group": "I4/mmm", "share_of_atoms": 0.5, "formation_energy_eV_per_atom": -1.845, "structure_is_from": "the Materials Project"}, {"formula": "Ba4Sb2O", "space_group": "I4mm", "share_of_atoms": 0.5, "formation_energy_eV_per_atom": -1.814, "structure_is_by_analogy": true}], "energy_above_that_mixture_meV_per_atom": -54}, "notes_on_the_results": {"notes": ["The formation energy is relative to bcc Ba, fcc Sr (ferromagnetic in r²SCAN+rVV10, unlike the real metal; the moments lower it by about 8 meV per atom), rhombohedral Sb and O₂ molecules.", "The relaxed crystal is itself among the listed phases, one from OQMD.", "No moments survive from a start with parallel spins.", "The band gap is direct, at the zone-boundary point k = (0, 0, 1). Here k is in the reciprocal axes of the conventional cell."]}, "run_times": {"relaxation_and_ground_state": ["The learned potential PET-MAD, first guess at the structure, which DFT may not use (7 atoms): 14 s on 4 vCPUs (AMD EPYC).", "r²SCAN+rVV10 single point, 3 runs (7 atoms): from 6 s (75 k-points, spin-polarised) to 9 s (243 k-points) on 4 vCPUs (AMD EPYC), summing to 22 s.", "r²SCAN+rVV10 relaxation (7 atoms, 72 k-points, 4 steps): 12 s on 4 vCPUs (AMD EPYC).", "r²SCAN+rVV10 single point with band energies, 2 runs (7 atoms, 100 k-points): 11 s (bands at 3 k-points) and 15 s (bands at 61 k-points) on 4 vCPUs (AMD EPYC).", "r²SCAN+rVV10+SOC single point with band energies, 2 runs (7 atoms, 75 k-points): 7 s (bands at 6 k-points) and 7 s (with a search for the band edges over many further k-points) on 16 vCPUs (AMD EPYC).", "Together these used 8.7 vCPU-minutes."]}}